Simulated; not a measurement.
{"formula": "ZnInGaO4", "space_group": "R3m", "property": "point defect", "of": {"defect": "interstitial Ag"}, "method": {"name": "HSE06 supercell at one k-point, with the atoms relaxed from where r²SCAN left them after a search in PBEsol, and corrected for its size, with r²SCAN's changes of energy in a larger supercell of 175 atoms", "program": "VASP 6.6.1, with our DFT code for the band gap and the permittivities, and pydefect 0.10.1 for the correction", "known_error": "Twelve levels of V to Ni in five semiconductors, none an oxide or halide, lay 0.2 eV too near the valence band on average and up to 0.75; those tests had no larger supercell, no relaxation in the hybrid and no 4d or 5d guest. This method failed a later check on impurities of many sorts, though it would have passed without the cases in Ge. It missed 11 of 52 measured levels, and we allowed at most a fifth. With each missed one put at a band edge, it was off by 17% of the gap on average, and a guess of mid-gap by 24%. That leaves out 54 more, which it hadn't settled or hadn't been run for. Of the 33 in hosts other than Ge it missed 2, and was off by 9%, against that guess's 24%."}, "notes": ["Charges from +3 to −1 were calculated, in a supercell of 63 atoms whose images lie 9.9 Å apart. There, at one mean-value k-point, away from Γ, VASP relaxed 34 defect structures with PBEsol, and then, with r²SCAN, the best at each charge that the defect held. A relaxation stops, often at its first step in the second functional, once it is predicted to gain under 4 meV more in the first or 8 meV in the second, and that gain is counted. One that runs out of steps may have up to 50 meV left. The size correction (after Kumagai and Oba) uses a static permittivity of 9.4 to 13.0 by axis.", "Each charge's spin was chosen at a k-point that splits degenerate levels, and in PBEsol unless another came close there, so a higher one may be the true one. Only its likeliest places were calculated, so a lower one may have been missed. Only the nearest neighbours are listed, so longer bonds may be left out.", "The remaining notes are on the crystal's structure and ground state.", "The gap of an oxide of Zn, Cd, In or tetravalent Sn in r²SCAN is often half the real one."], "caution": "Some of these results are doubtful; see the notes after them.", "values": {"host_band_gap_eV": 3.03, "stable_charges": [3, 2, 1, 0], "transition_levels": [{"charges": "+3/+2", "above_valence_band_eV": 0.08, "below_conduction_band_eV": 2.95}, {"charges": "+2/+1", "above_valence_band_eV": 0.61, "below_conduction_band_eV": 2.42}, {"charges": "+1/0", "above_valence_band_eV": 3.0, "below_conduction_band_eV": 0.03, "kind": "shallow donor"}], "capture_of_a_carrier": {"charge_before": 2, "captures": "electron", "zero_phonon_line_eV": 2.42, "relaxation_energy_eV": 0.98, "mean_phonon_energy_meV": 59, "huang_rhys_factor": 16.6, "classical_barrier_to_nonradiative_capture_eV": 0.52, "emission_peak_if_radiative_eV": 1.44, "emission_width_at_300_K_eV": 0.63}}, "structure": {"cell": {"a": 3.311, "c": 25.764}, "sites": [["Zn", "3a", 0, 0, 0], ["In", "3a", 0, 0, 0.2157], ["Ga", "3a", 0, 0, 0.4316], ["O", "3a", 0, 0, 0.0977], ["O", "3a", 0, 0, 0.3553], ["O", "3a", 0, 0, 0.5074], ["O", "3a", 0, 0, 0.9235]], "relaxed_in": "r²SCAN", "starting_structure": "a calculated one from the Materials Project"}, "ground_state": {"method": "r²SCAN", "program": "our DFT code", "energy_above_hull_meV_per_atom": 22, "magnetic_order": "none"}, "notes_on_the_results": {"notes": ["VASP then relaxed the perfect cell and four of the defect's structures in HSE06, on the same lattice. The perfect cell's atoms moved by up to 0.02 Å, which gained 0.02 eV, and the defect's structures were given the same moves beforehand. The valence-band top is the perfect cell's highest level, moved by r²SCAN's step from its k-point to the true top. The gap of 3.03 eV is HSE06's by our DFT code on r²SCAN's structure, plus the 0.02 eV by which relaxing widened it at the cell's k-point.", "With r²SCAN, VASP also relaxed the states that are stable or nearly so in a larger supercell, of 175 atoms whose images lie 12.8 Å apart, and corrected them likewise. That changed their energies by −0.37 eV at +3, −0.18 eV at +2 and −0.11 eV at +1. HSE06 wasn't run in that cell, and its energies at those charges are given the same changes. A still larger cell might move a level by up to as much again, either way.", "As the Fermi level rises through the gap, the defect's charge goes from +3 to +2, then +1, then 0. (+3/+2) lies 0.08 eV above the valence-band top and 2.95 eV below the conduction-band bottom. (+2/+1) lies 0.61 eV above the valence-band top and 2.42 eV below the conduction-band bottom. (+1/0) is shallow: no deeper state of its electron was found, and a hydrogen-like model with a calculated band mass of 0.23 free-electron masses binds it by roughly 0.029 eV. No negative state was found to be stable in the gap.", "Counting from the valence-band top, the study from r²SCAN's energies, in HSE06's gap of 3.01 eV on r²SCAN's structure, has (+3/+2) at 0.41 eV; (+2/+1) at 0.90 eV; (+1/0) shallow, about 0.029 eV from the conduction-band bottom by a hydrogen-like model.", "At a charge of +1, it has 6 O at 2.23 to 2.52 Å and 3 Zn at 2.42 Å. At a charge of +2, with one unpaired electron and 70% of the atoms' spin on one Ag and two O, it has 6 O at 2.12 to 2.45 Å and 3 Zn at 2.42 Å. At a charge of +3, with two unpaired electrons, it has 6 O at 2.15 to 2.26 Å and 3 Zn at 2.43 Å.", "In HSE06 some of the charge is in a band at a charge of 0, so that state is left out.", "The defect's own relaxation in HSE06 gained 0.06 eV at +3, 0.04 eV at +2 and 0.02 eV at +1.", "At a charge of +2 the defect can capture an electron from the conduction-band bottom, which frees 2.42 eV. The atoms then move, by 2.7 amu^½ Å in mass-weighted distance, and give 0.98 eV to phonons, so the emission peaks at 1.44 eV. Of that relaxation, 0.30 eV is the correction for the cell's size, mostly for the ions' polarisation beyond it. The motion and its forces are only those within the cell. By the forces that set off that motion, the phonons' mean energy is 59 meV, and so the Huang–Rhys factor is 17. That makes the band 0.57 eV wide at half its height in the cold, and 0.63 eV at 300 K. The two states' parabolas cross 0.52 eV up, which is the classical barrier to capture without light. Any error in HSE06's gap passes into these energies. Stiff modes rule the phonons' mean energy, so the Huang–Rhys factor is a lower bound. This isn't the light of a transition within Ag's own d or f shells, which wasn't calculated. In our one test, HSE06 put the emission of C in GaN 0.6 eV too low.", "Where Ag has a partly filled d or f shell, its levels are less sure, since its starting structures and spins come from semilocal functionals, and a hybrid too can misplace such a shell. That near the valence-band top, and at so high a charge, (+3/+2) may not lie in the gap at all, given the error of the correction for the cell's size.", "These further numbers aren't settled. A state at a charge of 0 isn't counted, since some of the charge is in a band. If it is counted, then by HSE06's own states, at +3, +2, +1 and 0, (+1/0) lies 0.57 eV inside the conduction band. The energy of so spread an electron depends on the cell. At its one k-point, the perfect crystal's lowest empty level lies 0.98 eV above the conduction-band bottom, and the electron gains up to 0.18 eV by exchange with itself.", "A shallow level's depth isn't the hybrid's own, since the model takes its mass and permittivity from the study in r²SCAN. HSE06 often makes so wide a gap too narrow, by a few tenths of an eV or, in the widest, by over 2 eV, so levels may lie further from one edge or both than is given, and one just inside the true gap may be missed.", "The functionals r²SCAN, HSE06 and DD-RSH-CAM agree that this defect can turn positive (a donor level), and that it is stable at a charge of +3, +2, +1 and 0. A level counts here however deep it is, and needn't dope the crystal. Further charges may be stable in DD-RSH-CAM. Of the levels that can be compared, (+3/+2) differs most: r²SCAN, HSE06 and DD-RSH-CAM put it 14%, 3% and 21% of the way up their gaps, and differ by 18% of the gap. These results aren't independent: each hybrid starts from r²SCAN's structures and spins and tries no other charge, and r²SCAN takes HSE06's band edges.", "Across a series of dopants between the atoms in this crystal, r²SCAN, HSE06 and DD-RSH-CAM agree on the trend of the levels that all three give as values. Among 9 dopants, 10 pairs of those levels have the same charges and lie at least 5% of the gap apart in some functional, and all three put 10 of these pairs in the same order. That leaves out any level that one of them doesn't settle, on which they may agree less. On whether a dopant can turn positive, negative, both or neither anywhere in the gap, they agree for 8 of the 9 whose stable charges all three give."]}, "run_times": {"this_property": ["Our DFT code, r²SCAN single point (7 atoms, 121 k-points): 4 s on 4 vCPUs (AMD EPYC).", "Our DFT code, HSE06 single point with band energies (7 atoms, 121 k-points, bands at 3 k-points): 31 s on 16 vCPUs (AMD EPYC).", "Our DFT code, r²SCAN single point with band energies (7 atoms, 432 k-points, bands at 4 k-points): 5 s on 4 vCPUs (AMD EPYC).", "Our DFT code, r²SCAN DFPT Γ-point phonons, permittivity and Born charges with their ground state (7 atoms, 256 k-points, further k-points of its own for the field's response): 15 s on 16 vCPUs (AMD EPYC).", "pydefect, finite-size charge corrections, 44 runs: 2 to 4 s each on 4 vCPUs, summing to 2.2 min.", "Its runs, timed or not, include those on the perfect crystal, and the semilocal search for the defect's structures."]}}